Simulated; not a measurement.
{"formula": "KLi3B4O8", "space_group": "R-3", "property": "electric field gradients and quadrupole couplings", "method": {"name": "r²SCAN", "program": "dft", "known_error": "In our tests on 74 crystals, 83 quadrupole couplings of various elements lay typically 10% from the measured ones, and within 25% four times in five, though small ones can be far off."}, "notes": ["The gradients are for atoms at rest. Vzz is the tensor's principal value of largest size. A coupling is the size of eQVzz/h, for the isotope's tabulated quadrupole moment Q (Stone, IAEA, INDC(NDS)-0833, 2021). A site's number counts its element's sites in the structure's order.", "The remaining notes are on the crystal's structure and ground state.", "The gap in r²SCAN is typically 20 to 30% too narrow, by our tests."], "caution": "Some of these results are doubtful; see the notes after them.", "values": {"sites": {"K1": {"Vzz_1e21_V_per_m2": 2.66, "asymmetry": 0.0, "isotope": "39K", "quadrupole_coupling_size_MHz": 3.88, "highest_NQR_line_MHz": 1.94}, "K2": {"Vzz_1e21_V_per_m2": 2.41, "asymmetry": 0.0, "isotope": "39K", "quadrupole_coupling_size_MHz": 3.52, "highest_NQR_line_MHz": 1.76}, "Li1": {"Vzz_1e21_V_per_m2": 0.17, "asymmetry": 0.0, "isotope": "7Li", "quadrupole_coupling_size_MHz": 0.165, "highest_NQR_line_MHz": 0.082}, "Li2": {"Vzz_1e21_V_per_m2": 0.09, "asymmetry": 0.0, "isotope": "7Li", "quadrupole_coupling_size_MHz": 0.087, "highest_NQR_line_MHz": 0.044}, "Li3": {"Vzz_1e21_V_per_m2": 0.28, "asymmetry": 0.19, "isotope": "7Li", "quadrupole_coupling_size_MHz": 0.27, "highest_NQR_line_MHz": 0.136}, "B1": {"Vzz_1e21_V_per_m2": 2.63, "asymmetry": 0.49, "Vzz_axis": "at 90° to its shortest bond (to O)", "isotope": "11B", "quadrupole_coupling_size_MHz": 2.58, "highest_NQR_line_MHz": 1.34}, "B2": {"Vzz_1e21_V_per_m2": -0.3, "asymmetry": 0.33, "Vzz_axis": "at right angles to c", "isotope": "11B", "quadrupole_coupling_size_MHz": 0.298, "highest_NQR_line_MHz": 0.152}, "O1": {"Vzz_1e21_V_per_m2": 8.37, "asymmetry": 0.83, "isotope": "17O", "quadrupole_coupling_size_MHz": 5.18, "highest_NQR_line_MHz": 1.41}, "O2": {"Vzz_1e21_V_per_m2": -6.77, "asymmetry": 0.46, "isotope": "17O", "quadrupole_coupling_size_MHz": 4.19, "highest_NQR_line_MHz": 1.21}, "O3": {"Vzz_1e21_V_per_m2": 7.68, "asymmetry": 0.3, "isotope": "17O", "quadrupole_coupling_size_MHz": 4.75, "highest_NQR_line_MHz": 1.4}, "O4": {"Vzz_1e21_V_per_m2": 7.97, "asymmetry": 0.47, "isotope": "17O", "quadrupole_coupling_size_MHz": 4.94, "highest_NQR_line_MHz": 1.42}}}, "structure": {"cell": {"a": 9.192, "c": 19.75}, "sites": [["K", "3a", 0, 0, 0], ["K", "6c", 0, 0, 0.3252], ["Li", "3b", 0, 0, 0.5], ["Li", "6c", 0, 0, 0.1685], ["Li", "18f", 0.0205, 0.4072, 0.7176], ["B", "18f", 0.0034, 0.5949, 0.4207], ["B", "18f", 0.0106, 0.5047, 0.1662], ["O", "18f", -0.0004, 0.7833, 0.5346], ["O", "18f", 0.005, 0.5076, 0.3669], ["O", "18f", 0.0518, 0.8158, 0.1138], ["O", "18f", 0.047, 0.2285, 0.2156]], "relaxed_in": "r²SCAN", "starting_structure": "a measured one from the Crystallography Open Database"}, "ground_state": {"method": "r²SCAN", "program": "dft", "energy_above_hull_meV_per_atom": 0, "magnetic_order": "none"}, "notes_on_the_results": {"notes": ["By Löwdin's projections, B1's p orbital along the axis of Vzz holds 0.55 electrons, and the two across it 0.63 each on average; B2's p orbital along the axis of Vzz holds 0.59 electrons, and the two across it 0.59 each on average. These counts move charge from anions to cations, so they compare only between sites with like neighbours, and to about 0.03 electron. In our tests an imbalance of under 0.2 electron followed the gradient poorly.", "Where the asymmetry is near 1, Vzz's sign and axis say little."]}, "run_times": {"this_property": ["r²SCAN single point with electric field gradients (48 atoms, 80 k-points): 22 s on 16 vCPUs (AMD EPYC).", "r²SCAN single point (48 atoms, 80 k-points): 14 s on 16 vCPUs (AMD EPYC).", "Together these used 9.6 vCPU-minutes."]}}